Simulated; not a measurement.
{"formula": "Y4Au5In", "space_group": "P4/mmm", "property": "relaxed structure and formation energy", "method": {"name": "r²SCAN", "program": "our DFT code", "known_error": "On alloys and other crystals with few anions or none in our tests, it missed measured formation enthalpies by 0.05 eV per atom and volumes by 1.5% on average. Its competing phases and elements may have used any of our builds. Put on one zero, their energies agreed within 0.13 meV per atom in nine of ten, but about one magnetic run in fifty ended in another state."}, "notes": ["A learned potential took the relaxation's first steps, and DFT finished it. No distortion of lower symmetry was looked for, except any that an order of spins or orbitals brings, so the crystal may be unstable against one.", "The values with spin–orbit coupling rest on a further run, with no atom moved. All the others leave it out. In our tests on six compounds, our DFT code and VASP differed by 0.01 eV per atom on average in the coupling's effect on the formation energy.", "The hull is built from a list of measured and predicted phases of these elements, in the same method. Most of those were relaxed by a learned potential and then loosely by DFT, which in a few left the potential's cell as it was.", "In our tests the cohesive energies of 22 transition metals missed by 0.4 eV per atom on average, and a compound carries its elements' errors in proportion.", "The states at the Fermi level are averaged over about 0.1 eV.", "A label such as Y1 counts that element's sites, in the structure's order.", "The formation energy is relative to hcp Y (ferromagnetic in r²SCAN, unlike the real metal; the moments lower that metal by about 40 meV per Y atom), fcc Au and tetragonal In.", "Our list of phases has no other structure of this formula, so none was compared."], "structure": {"cell": {"a": 3.589, "c": 17.496}, "sites": [["Y", "2g", 0, 0, 0.1026], ["Y", "2g", 0, 0, 0.3083], ["Au", "1c", 0.5, 0.5, 0], ["Au", "2h", 0.5, 0.5, 0.2039], ["Au", "2h", 0.5, 0.5, 0.4008], ["In", "1b", 0, 0, 0.5]], "relaxed_in": "r²SCAN", "before_relaxation": {"source": "a calculated one from the Alexandria database", "space_group": "P4/mmm", "cell": {"a": 3.608, "c": 17.707}, "sites": [["Y", "2g", 0, 0, 0.1028], ["Y", "2g", 0, 0, 0.3082], ["Au", "1c", 0.5, 0.5, 0], ["Au", "2h", 0.5, 0.5, 0.2032], ["Au", "2h", 0.5, 0.5, 0.3993], ["In", "1b", 0, 0, 0.5]]}}, "values": {"formation_energy_eV_per_atom": -0.813, "energy_above_hull_meV_per_atom": 110, "cohesive_energy_eV_per_atom": 4.41, "band_gap_eV": 0.0, "states_at_fermi_level_per_eV_per_atom": 0.55, "unenhanced_sommerfeld_coefficient_mJ_per_K2_per_mol_of_atoms": 1.29, "density_g_per_cm3": 10.72, "volume_Å3_per_atom": 22.54, "magnetic_order": "none", "formation_energy_with_spin_orbit_eV_per_atom": -0.831, "band_gap_with_spin_orbit_eV": 0.0, "states_at_fermi_level_with_spin_orbit_per_eV_per_atom": 0.54, "dimensions_of_bonding": 3, "is_polar": false, "nearest_neighbours_Å": {"Y–Au": 3.01, "Au–In": 3.07}, "neighbours": {"Y1": "8 Au (4 at 3.10 and 4 at 3.11 Å) and 6 Y (5 at 3.59 and 1 at 3.60 Å)", "Y2": "8 Au (4 at 3.01 and 4 at 3.13 Å), 1 In at 3.35 Å and 5 Y (4 at 3.59 and 1 at 3.60 Å)", "Au1": "8 Y at 3.11 Å and 6 Au (2 at 3.57 and 4 at 3.59 Å)", "Au2": "8 Y (4 at 3.10 and 4 at 3.13 Å) and 6 Au (1 at 3.45, 1 at 3.57 and 4 at 3.59 Å)", "Au3": "4 Y at 3.01 Å, 4 In at 3.07 Å and 2 Au at 3.45 and 3.47 Å", "In": "8 Au at 3.07 Å, 2 Y at 3.35 Å and 4 In at 3.59 Å"}, "lowest_mixture_of_other_formulas": [{"formula": "Y2Au2In", "space_group": "P4/mbm", "share_of_atoms": 0.5, "formation_energy_eV_per_atom": -0.911, "structure_is_from": "the Materials Project"}, {"formula": "Y7Au10", "space_group": "Cmce", "share_of_atoms": 0.425, "formation_energy_eV_per_atom": -0.939, "structure_is_by_analogy": true}, {"formula": "YAu2", "space_group": "I4/mmm", "share_of_atoms": 0.075, "formation_energy_eV_per_atom": -0.919, "structure_is_from": "the Materials Project"}], "energy_above_that_mixture_meV_per_atom": 110}, "notes_on_the_results": {"notes": ["No lower state came from starting with parallel spins."]}, "run_times": {"relaxation_and_ground_state": ["The learned potential PET-MAD, first guess at the structure, which DFT may not use (10 atoms): 9 s on 4 vCPUs (Intel Xeon).", "Our DFT code, r²SCAN single point, 5 runs (10 atoms): from 11 s (144 k-points, light settings) to 22 s (392 k-points) on 4 vCPUs (Intel Xeon), summing to 83 s.", "Our DFT code, r²SCAN relaxation, 2 runs (10 atoms): 14 s (200 k-points, 4 steps) and 19 s (392 k-points, 5 steps) on 16 vCPUs (Intel Xeon).", "Our DFT code, r²SCAN single point with band energies (10 atoms, 256 k-points, bands at 124 k-points): 16 s on 16 vCPUs (Intel Xeon).", "Our DFT code, r²SCAN single point with density of states (10 atoms, 98 k-points, 784-point k-mesh for the density of states): 26 s on 4 vCPUs (Intel Xeon).", "Our DFT code, r²SCAN+SOC single point with density of states (10 atoms, 98 k-points, 784-point k-mesh for the density of states): 26 s on 16 vCPUs (Intel Xeon).", "Together these used 28 vCPU-minutes."]}}